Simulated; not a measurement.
{"formula": "C10H17NO5S", "space_group": "P-1", "property": "spin–orbit splittings at the band edges", "method": {"name": "r²SCAN with spin–orbit coupling", "program": "dft", "known_error": "In our tests on 11 semiconductors with no atom heavier than tellurium, r²SCAN's split-off energies were typically 5% under the measured ones (in Carrier and Wei, arXiv:cond-mat/0403409), while its gaps are usually too narrow, and its spin splittings have had only one test against measurement (Sakano et al., arXiv:1205.3005)."}, "notes": ["The bands, and so the gap, were made self-consistent with spin–orbit coupling, with no atom moved.", "The crystal has an inversion, which with time reversal keeps every level twofold, so no band's spins are split.", "Coordinates of k are in the reciprocal axes of the conventional cell.", "The remaining notes are on the crystal's structure and ground state.", "In a crystal of molecules, the gap in r²SCAN+rVV10 was typically 35 to 45% narrower than by G₀W₀ in our tests."], "values": {"r²SCAN_gap_without_the_coupling_eV": 5.07, "r²SCAN_gap_with_the_coupling_eV": 5.07, "valence_top_at": "zone-boundary point k = (0, 0.5, 0.5)", "conduction_bottom_at": "zone-boundary point k = (0, 0, 0.5)", "valence_spin_splitting_meV": 0, "valence_spin_splitting_coefficient_α_eV_Å": 0, "conduction_spin_splitting_meV": 0, "conduction_spin_splitting_coefficient_α_eV_Å": 0}, "structure": {"cell": {"a": 7.513, "b": 8.604, "c": 9.879, "alpha": 76.01, "beta": 77.97, "gamma": 69.75}, "sites": [["C", "2i", -0.0008, 0.1143, 0.26], ["C", "2i", 0.1127, 0.7686, 0.8571], ["C", "2i", 0.1714, 0.9762, 0.2055], ["C", "2i", 0.2356, 0.739, 0.4291], ["C", "2i", 0.297, 0.8735, 0.3177], ["C", "2i", 0.3333, 0.4041, 0.1267], ["C", "2i", 0.3621, 0.4631, 0.2477], ["C", "2i", 0.401, 0.967, 0.3688], ["C", "2i", 0.4022, 0.6897, 0.3185], ["C", "2i", 0.4247, 0.0047, 0.7296], ["H", "2i", 0.0221, 0.7043, 0.9344], ["H", "2i", 0.0449, 0.1904, 0.3117], ["H", "2i", 0.0918, 0.9459, 0.6585], ["H", "2i", 0.1085, 0.7119, 0.4194], ["H", "2i", 0.1205, 0.8935, 0.1655], ["H", "2i", 0.1625, 0.8381, 0.9128], ["H", "2i", 0.2371, 0.6723, 0.8157], ["H", "2i", 0.2439, 0.5066, 0.0581], ["H", "2i", 0.2566, 0.0329, 0.1156], ["H", "2i", 0.2645, 0.7214, 0.5355], ["H", "2i", 0.2681, 0.3041, 0.1649], ["H", "2i", 0.3018, 0.0899, 0.387], ["H", "2i", 0.3938, 0.4107, 0.5411], ["H", "2i", 0.3915, 0.8995, 0.7097], ["H", "2i", 0.4472, 0.8992, 0.4705], ["H", "2i", 0.4403, 0.9827, 0.8408], ["H", "2i", 0.4716, 0.3548, 0.0642], ["O", "2i", 0.0583, 0.4311, 0.7049], ["O", "2i", 0.2518, 0.1468, 0.703], ["O", "2i", 0.2751, 0.2813, 0.8881], ["O", "2i", 0.3712, 0.6218, 0.211], ["O", "2i", 0.3815, 0.3785, 0.3648], ["N", "2i", 0.4072, 0.3856, 0.6462], ["S", "2i", 0.2364, 0.318, 0.7459]], "relaxed_in": "r²SCAN+rVV10", "starting_structure": "a measured one from the Crystallography Open Database"}, "ground_state": {"method": "r²SCAN+rVV10", "program": "dft", "energy_above_hull_meV_per_atom": 204, "magnetic_order": "none"}, "notes_on_the_results": {"notes": ["Without the coupling, neither edge is a threefold level that lies clear of the other bands, so no split-off energy is given.", "The remaining notes are on the crystal's structure and ground state.", "Its volume ends 6% smaller than in the measured structure from which it began. The calculation leaves out thermal and zero-point expansion."]}, "run_times": {"this_property": ["r²SCAN single point, 2 runs (68 atoms): 8 s (18 k-points) and 45 s (80 k-points) on 16 vCPUs.", "r²SCAN single point with band energies, 3 runs (68 atoms, 18 k-points): from 10 s (bands at 15 k-points) to 25 s (bands at 93 k-points) on 16 vCPUs (AMD EPYC), summing to 53 s.", "r²SCAN+SOC single point with band energies (68 atoms, 18 k-points, with a search for the band edges over many further k-points): 33 s on 16 vCPUs (AMD EPYC).", "Together these used 37 vCPU-minutes."]}}